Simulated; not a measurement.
{"formula": "RbSr2RuO5", "space_group": "Immm", "property": "Bader charges", "method": {"name": "r²SCAN, with Bader's analysis of the density", "program": "our DFT code", "known_error": "In our tests on over 100 crystals, our DFT code's and VASP's mean charges of an element differed by 0.01 e in the median, and by about 0.3 e at most, in perchlorates, where our DFT code's match a calculation with all the electrons."}, "notes": ["Sites are numbered by element in the order of the structure's list, and are given only where an element's atoms differ by 0.05 e or more.", "A Bader charge is not an oxidation state: in a salt it's usually smaller, and in an alloy it also counts how the atoms share the space.", "Our own script averages the atoms' charges, and gives any maximum of the density on a bond between two like atoms of a non-metal or metalloid to those atoms.", "The remaining notes are on the crystal's structure and ground state.", "r²SCAN can choose the wrong magnetic order, or give one to a crystal that really has none."], "caution": "The crystal's structure or ground state is in some doubt; see the notes after the results.", "values": {"mean_charges_e": {"Rb": 0.83, "Sr": 1.58, "Ru": 2.08, "O": -1.21}, "charges_of_unlike_sites_e": {"O1": -1.11, "O2": -1.24}, "mean_basin_volumes_Å3": {"Rb": 23.6, "Sr": 16.7, "Ru": 9.8, "O": 14.3}}, "structure": {"cell": {"a": 3.913, "b": 6.23, "c": 11.347}, "sites": [["Rb", "2a", 0, 0, 0], ["Sr", "4j", 0.5, 0, 0.2789], ["Ru", "2c", 0.5, 0.5, 0], ["O", "2d", 0.5, 0, 0.5], ["O", "8l", 0, 0.2135, 0.3714]], "relaxed_in": "r²SCAN", "starting_structure": "a calculated one from the Alexandria database"}, "ground_state": {"method": "r²SCAN", "program": "our DFT code", "energy_above_hull_meV_per_atom": 0, "magnetic_order": "antiferromagnetic"}, "notes_on_the_results": {"notes": ["The remaining notes are on the crystal's structure and ground state.", "Without a U, the gap in r²SCAN of a compound with moments on an open d shell can be several times too narrow.", "The ground state leaves out spin–orbit coupling, which is strong on Ru, and can change or remove the moments, and with them the order and any gap."]}, "run_times": {"this_property": ["Our DFT code, r²SCAN single point with Bader charges (18 atoms, 150 k-points, spin-polarised): 29 s on 16 vCPUs (Intel Xeon)."]}}